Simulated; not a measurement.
{"formula": "LaHfNi2", "space_group": "P4/mmm", "property": "relaxed structure and formation energy", "method": {"name": "r²SCAN", "program": "dft", "known_error": "On alloys and other crystals with few anions or none in our tests, it missed measured formation enthalpies by 0.05 eV per atom and volumes by 1.5% on average. Its competing phases and elements may have used any of our builds. Put on one zero, their energies agreed within 0.13 meV per atom in nine of ten, but about one magnetic run in fifty ended in another state."}, "notes": ["A learned potential took the relaxation's first steps, and DFT finished it. No distortion of lower symmetry was looked for, except any that an order of spins or orbitals brings, so the crystal may be unstable against one.", "The values with spin–orbit coupling rest on a further run, with no atom moved. All the others leave it out.", "The hull is built from a list of measured and predicted phases of these elements, in the same method. Most of those were relaxed by a learned potential and then loosely by DFT, which in a few left the potential's cell as it was.", "In our tests the cohesive energies of 22 transition metals missed by 0.4 eV per atom on average, and a compound carries its elements' errors in proportion.", "The states at the Fermi level are averaged over about 0.1 eV.", "The formation energy is relative to double hcp La, hcp Hf and ferromagnetic fcc Ni.", "Our list of phases has no other structure of this formula, so none was compared."], "values": {"formation_energy_eV_per_atom": -0.307, "energy_above_hull_meV_per_atom": 85, "cohesive_energy_eV_per_atom": 5.21, "band_gap_eV": 0.0, "states_at_fermi_level_per_eV_per_atom": 0.83, "unenhanced_sommerfeld_coefficient_mJ_per_K2_per_mol_of_atoms": 1.95, "density_g_per_cm3": 9.7, "volume_Å3_per_atom": 18.62, "magnetic_order": "none", "formation_energy_with_spin_orbit_eV_per_atom": -0.313, "band_gap_with_spin_orbit_eV": 0.0, "states_at_fermi_level_with_spin_orbit_per_eV_per_atom": 0.82, "dimensions_of_bonding": 3, "is_polar": false, "nearest_neighbours_Å": {"Hf–Ni": 2.66, "La–Ni": 3.18}, "neighbours": {"La": "8 Ni at 3.18 Å, 4 La at 3.24 Å and 2 Hf at 3.56 Å", "Hf": "8 Ni at 2.66 Å, 4 Hf at 3.24 Å and 2 La at 3.56 Å", "Ni": "4 Hf at 2.66 Å, 5 Ni (1 at 2.70 and 4 at 3.24 Å) and 4 La at 3.18 Å"}, "lowest_mixture_of_other_formulas": [{"formula": "HfNi", "space_group": "Cmcm", "share_of_atoms": 0.357, "formation_energy_eV_per_atom": -0.5, "structure_is_from": "the Materials Project"}, {"formula": "La7Ni3", "space_group": "P6_3mc", "share_of_atoms": 0.357, "formation_energy_eV_per_atom": -0.2, "structure_is_from": "the Materials Project"}, {"formula": "HfNi3", "space_group": "R-3m", "share_of_atoms": 0.286, "formation_energy_eV_per_atom": -0.498, "structure_is_from": "the Materials Project"}], "energy_above_that_mixture_meV_per_atom": 85}, "structure": {"cell": {"a": 3.236, "c": 7.113}, "sites": [["La", "1a", 0, 0, 0], ["Hf", "1b", 0, 0, 0.5], ["Ni", "2h", 0.5, 0.5, 0.31]], "relaxed_in": "r²SCAN", "before_relaxation": {"source": "a calculated one from the Alexandria database", "space_group": "P4/mmm", "cell": {"a": 3.271, "c": 7.078}, "sites": [["La", "1a", 0, 0, 0], ["Hf", "1b", 0, 0, 0.5], ["Ni", "2h", 0.5, 0.5, 0.3083]]}}, "notes_on_the_results": {"notes": ["No lower state came from starting with parallel or opposed spins."]}, "run_times": {"relaxation_and_ground_state": ["The learned potential PET-OMat, first guess at the structure, which DFT may not use (4 atoms): 11 s on 4 vCPUs (AMD EPYC).", "r²SCAN single point, 16 runs: from 9 s (4 atoms, 432 k-points, spin-polarised, light settings) to 41 s (8 atoms, 216 k-points, spin-polarised, light settings) on 4 vCPUs, summing to 4.0 min.", "r²SCAN relaxation (4 atoms, 486 k-points, 5 steps): 14 s on 4 vCPUs (Intel Xeon).", "r²SCAN relaxation (4 atoms, 2,890 k-points, 4 steps): 8 s on 16 vCPUs (AMD EPYC).", "r²SCAN single point with band energies (4 atoms, 576 k-points, bands at 270 k-points): 34 s on 4 vCPUs (Intel Xeon).", "r²SCAN single point with density of states (4 atoms, 2,000 k-points): 24 s on 4 vCPUs (Intel Xeon).", "r²SCAN+SOC single point with density of states (4 atoms, 2,000 k-points): 14 s on 16 vCPUs (AMD EPYC).", "Together these used 28 vCPU-minutes."]}}